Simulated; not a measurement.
{"formula": "CuAuGa2Se4", "space_group": "I-4", "property": "Pockels effect", "method": {"name": "r²SCAN perturbation theory for χ⁽²⁾, the Raman tensors, the Born charges and the vibrations at Γ, in a clamped cell at 0 K and at low optical frequency", "program": "The DFT code, with our own scripts for combining those by Veithen, Gonze and Ghosez's formula", "known_error": "The error of these figures isn't known, since our tests against measurement counted no such run."}, "notes": ["Copper's filled 3d levels lie too high in r²SCAN, which often makes the gap far too narrow, so the electrons' response may be several times too large.", "The values leave out spin–orbit coupling.", "The remaining notes are on the crystal's structure and ground state.", "The ground state's two gaps alone don't show whether spin–orbit coupling has inverted the bands.", "r²SCAN puts Cu's and Ag's filled d levels too high, so such a compound's gap is typically 0.6 to 1.1 eV too narrow, and can close."], "values": {"largest_r_pm_per_V": null, "largest_n3r_pm_per_V": null, "largest_n3r_over_the_permittivity_along_the_field_pm_per_V": null}, "structure": {"cell": {"a": 5.749, "c": 11.203}, "sites": [["Cu", "2a", 0, 0, 0], ["Au", "2c", 0, 0.5, 0.25], ["Ga", "2b", 0, 0, 0.5], ["Ga", "2d", 0, 0.5, 0.75], ["Se", "8g", 0.2363, 0.2606, 0.8811]], "relaxed_in": "r²SCAN", "starting_structure": "a calculated one from the Open Quantum Materials Database"}, "ground_state": {"method": "r²SCAN", "program": "dft", "energy_above_hull_meV_per_atom": 50, "magnetic_order": "none"}, "notes_on_the_results": {"notes": ["This run failed a check, so its figures are only in these notes, as calculated, and aren't given as values. In r²SCAN the gap is only 0.16 eV, under our limit of 0.3 eV, below which a response of third order may be far off. In r²SCAN the least direct gap is only 0.16 eV, under our limit of 0.7 eV, below which a response of third order depends strongly on the gap, and may not be converged. In r²SCAN the least direct gap is only 0.16 eV, under our limit of 0.3 eV, below which the response to a field may not be converged. The polar vibrations' springs are so weak, above all that of the one at 18 cm⁻¹, that an error of 0.06 eV/Å² in the force constants could change the result by more than a quarter. That vibration's kinetic energy is 54% Au, 24% Se and 13% Cu.", "The electrons' response keeps r²SCAN's own gap, which is about 0.2 eV on its k-mesh, though a mesh can miss the band edges. The cell is clamped, as above its acoustic resonances, so the part that a piezoelectric strain adds is left out.", "r in pm/V, with its electrons' and its ions' parts in brackets, and x, y and z along a, b and c: r₄₁ = +5.36 (−0.71, +6.07), r₅₁ = −4.06 (+0.57, −4.63), r₆₃ = +2.75 (−0.75, +3.50), r₁₃ = +0.26 (+0.60, −0.34), and symmetry gives the rest.", "The largest coefficient for any polarisation of the light and direction of the field is 6.87 pm/V, for light polarised at θ = 46° from z and φ = 42° from x, and a field at θ = 78° from z and φ = 85° from x. The clamped permittivity along that field is 18.7.", "Of that coefficient, taken as positive, the electrons give −0.96 pm/V and the ions +7.83. The ions' largest part comes from the vibration at 18 cm⁻¹ (+6.93 pm/V, with its kinetic energy 54% on Au, 24% on Se and 13% on Cu). An assumed error of 0.06 eV/Å² in the force constants could change the largest r by about 3.14 pm/V.", "The electrons' refractive index n at low frequency is 3.408 for light polarised across c and 3.501 along it. A field E changes the refractive index n by −n³rE/2.", "The product n³r reaches 283 pm/V, for about the same light and field as r.", "The ratio of n³r to the clamped permittivity along the field reaches 15.1 pm/V, for about the same light and field as r."]}, "run_times": {"this_property": ["r²SCAN DFPT Raman tensors and χ⁽²⁾ with their ground state (8 atoms, 4×4×4 k-mesh, 8×8×8 k-mesh for the density and further k-points of its own for the field's response): 28 min on 16 vCPUs (Intel Xeon).", "r²SCAN DFPT Γ-point phonons, permittivity and Born charges with their ground state (8 atoms, 200 k-points, 10×10×10 k-mesh for the density and further k-points of its own for the field's response): 2.2 min on 16 vCPUs (AMD EPYC).", "r²SCAN DFPT Γ-point phonons with their ground state (8 atoms, 864 k-points): 3.6 min on 16 vCPUs (Intel Xeon).", "Together these used 9.1 vCPU-hours."]}}